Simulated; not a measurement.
{"formula": "Zr3NiPt2ZnAl2", "space_group": "Amm2", "property": "surface energy and work function", "of": {"face": "(0 1 0)", "termination": "Zr, with Pt at 0.32 Å beneath it as cut"}, "method": {"name": "r²SCAN on a slab", "program": "dft", "known_error": "In our r²SCAN tests, work functions were 0.2 eV too low on average and up to 0.7 (37 faces of 16 crystals), and five elements' mean surface energies within 21% of measurement; compounds' are untested."}, "notes": ["The surface stress is rough: in our test on one face of a metal, it went from 0.8 to 1.9 N/m with the mesh and the thickness.", "The cut breaks 16.0 Zr–Al (3.10 Å), 16.0 Zr–Pt (2.79 Å) and 8.0 Pt–Al (2.71 Å) bonds per nm², for the two new faces together.", "The slab is bare and stoichiometric. A learned potential (PET-OMat) chose its cut and starting positions, from which r²SCAN relaxed it. A reconstruction may have been missed, and no other thickness was tried.", "The values leave out spin–orbit coupling."], "values": {"surface_energy_J_per_m2": 2.15, "work_function_eV": 3.92, "tensile_surface_stress_averaged_over_directions_N_per_m": 1.6, "outer_atoms_move_out_from_slab_middle_A": {"Zr": -0.21}}, "structure": {"cell": {"a": 3.517, "b": 12.203, "c": 7.127}, "sites": [["Zr", "2a", 0, 0, 0], ["Zr", "4d", 0, 0.1959, 0.3925], ["Ni", "2a", 0, 0, 0.5992], ["Pt", "4e", 0.5, 0.1699, 0.0902], ["Zn", "2b", 0.5, 0, 0.3439], ["Al", "4e", 0.5, 0.1211, 0.718]], "relaxed_in": "r²SCAN", "starting_structure": "a calculated one from the Open Quantum Materials Database", "slab": {"atoms": 27, "thickness_A": 18.3, "surface_cell": {"a": 3.52, "b": 7.13, "gamma": 90.0}}}, "ground_state": {"method": "r²SCAN", "program": "dft", "energy_above_hull_meV_per_atom": 0, "magnetic_order": "none"}, "notes_on_the_results": {"notes": ["Another cut of this face gives 2.04 J/m², as the mean of its two sides.", "Another cut of this face gives 2.1 J/m², as the mean of its two sides."]}, "run_times": {"this_property": ["The learned potential PET-OMat, first guess at the structure, which DFT may not use (9 atoms): 10 s on 4 vCPUs (AMD EPYC).", "The learned potential PET-OMat, screening and relaxations of candidate slabs, 3 runs (at most 112 atoms): from 55 s (1 face) to 3.2 min (12 faces) on 16 vCPUs, summing to 5.1 min.", "r²SCAN relaxation in a fixed cell, 6 runs (cell with vacuum): from 49 s (27 atoms, 66 k-points, 5 steps) to 4.8 min (54 atoms, 33 k-points, 6 steps) on 16 vCPUs, summing to 15 min.", "r²SCAN single point, 11 runs: from 47 s (27 atoms, 128 k-points, cell with vacuum) to 4.9 min (54 atoms, 64 k-points, cell with vacuum) on 16 vCPUs, summing to 22 min.", "Together these used 11 vCPU-hours.", "These runs were for 6 cuts of its faces together."]}}